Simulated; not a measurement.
{"formula": "RbNaIrCl6", "space_group": "P312", "property": "band gap", "method": {"name": "HSE06, without phonons or spin–orbit coupling", "program": "The DFT code (and the DFT code for the ground state's spin–orbit coupling)", "known_error": "In our one test on a magnet of a 4d or 5d metal HSE06's gap was about 2 eV wider than the measured one, and in 44 magnetic insulators of 3d metals it missed by 0.7 eV on average."}, "notes": ["Whether the gap is direct is judged in the zone of the magnetic cell, which is twice as large as the crystal's primitive cell and folds its bands.", "HSE06 with spin–orbit coupling isn't set up here for magnets.", "Spin–orbit coupling, which is left out, may change this gap.", "An atomic sphere holds only a third to three quarters of a 4d or 5d ion's spin.", "The remaining notes are on the crystal's structure and ground state.", "The ground state's two gaps alone don't show whether spin–orbit coupling has inverted the bands.", "The magnetic orders were compared without spin–orbit coupling, which is strong on Ir, and can change which is lowest.", "r²SCAN+rVV10 can choose the wrong magnetic order, or give one to a crystal that really has none."], "structure": {"cell": {"a": 6.722, "c": 6.854}, "sites": [["Rb", "1a", 0, 0, 0], ["Na", "1d", "1/3", "2/3", 0.5], ["Ir", "1f", "2/3", "1/3", 0.5], ["Cl", "6l", 0.387, 0.0473, 0.6961]], "relaxed_in": "r²SCAN+rVV10", "starting_structure": "a calculated one from the Alexandria database"}, "values": {"band_gap_eV": 1.41, "gap_type": "direct", "least_direct_gap_eV": 1.41, "band_gap_with_spin_orbit_eV": null, "sizes_of_the_largest_moments_within_atomic_spheres_μB": {"Ir": 0.61}}, "ground_state": {"method": "r²SCAN+rVV10", "program": "The DFT code, and the DFT code for spin–orbit coupling, in r²SCAN's locally collinear form", "energy_above_hull_meV_per_atom": 82, "band_gap_eV": 0.27, "band_gap_with_spin_orbit_eV": 0.54, "magnetic_order": "antiferromagnetic"}, "notes_on_the_results": {"notes": ["The remaining notes are on the crystal's structure and ground state.", "Spin–orbit coupling takes the ground state's largest spin moment from 0.55 to 0.09 μB.", "The two runs' gaps are 0.54 eV with the coupling and 0.29 eV without it. The gap with the coupling is given as it stands, so its difference from the ground state's own gap includes the change of PAW data.", "With spin–orbit coupling, Ir's spin density can point many ways within each atom, and r²SCAN has no unique form for that. The run with it takes the locally collinear form, which follows the spin's direction at each point. The gap and Ir's spin can depend strongly on that choice, and on the code. The projected form, which is the DFT code's default and takes only the spin along one axis, tends to give narrower gaps, and the multicollinear form wider ones. None is known to be the most accurate."]}, "run_times": {"this_property": ["HSE06 single point with band energies, 2 runs (18 atoms, 18 k-points, spin-polarised): 2.0 min (bands at 4 k-points) and 3.4 min (bands at 5 k-points) on 16 vCPUs (Intel Xeon)."]}}